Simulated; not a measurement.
{"film": "amorphous In–Zn oxide (In:Zn = 1:3)", "defect": "one added H", "method": "Plane-wave PAW DFT in VASP 6.6.1, with the potentials In_d, Ga_d_GW, Zn, O and H, at 450 eV, in a periodic amorphous cell of about 72 metal atoms, made self-consistent at the one k-point (¼, ¼, ¼). Each run begins with a rough one in PBEsol, which in a charged cell gives a BRMIX warning, as it starts from neutral atoms. Every run is a single point at a structure that r²SCAN relaxed in our DFT code, in a cell that a learned potential had quenched. A defect's structure is a minimum from a search about one site. It needn't be the lowest there, nor its charge the stable one. The cell has one defect for about 100 O, and a uniform background cancels any charge. Its O are matched to the perfect film's by the least movement, which also names any vacant site, and a distance from the defect is from the nearest of that site and its H. The O K edge is the absorption of X-rays by one O's 1s electron, in the dipole approximation, as the mean of three polarisations. The cell is made self-consistent, without spin, with a whole 1s electron or half of one taken from that O and from the cell, in the meta-GGA r²SCAN or LAK. With that density held, the empty levels are found at four special k-points. A line's energy is its level, plus the cost in total energy of the whole hole in the same functional, plus one constant for each method, which puts crystalline ZnO's highest peak at 537.6 eV, the median of seven published spectra, which span 1.1 eV. Lines are Gaussians, 1 eV wide at half height, and there are no vibrations or excitations of a second electron. Everything is for 528 to 548 eV. The edge is where the cross-section first reaches 0.25 Mb, the mean energy is weighted by it, and a peak is a maximum that stands out by 3% of the highest. An initial-state shift is the depth of r²SCAN's 1s level with no hole, less the mean in the perfect cell. For that, the levels of the half of the atoms that lie furthest from the defect are aligned with the perfect cell's. The O is the hydroxyl's, or at a vacancy the one within 4 Å whose level the vacancy changes most, up or down. It's compared with the O at the same site of the perfect film. A film's spectrum would be the mean over all its O. The initial-state shifts aren't corrected for the charged defect's periodic images or background. In, Ga and Zn count as bonded to O within 2.65, 2.35 and 2.5 Å, and to H within 2.45, 2.2 and 2.25, and H to O within 1.3.", "film's_making": "The film is modelled by 7 cubic, periodic and stoichiometric cells of 153 atoms, with no surface and no hydrogen of their own. A learned potential cooled each from a melt, at 30 K/ps from 1,900 to 700 K, at no pressure. Most compositions were cooled more slowly, but those like this one then tend to crystallise. 3 more of this film's cells were dropped for beginning to crystallise. r²SCAN relaxed the cells to zero pressure, though a cube keeps a shear stress of about 1 GPa, and aged them: it put a vacancy (neutral, and +2) or a proton at each O, or a hydride beside each metal atom, relaxed, undid that and relaxed again, and kept any form that was over 0.04 eV lower with no O–O or metal–metal bond. A wider search can still find lower ones. A sputtered or ALD film isn't made so, and its structure may differ.", "known_errors": "At three sites in r²SCAN with a whole hole, a 3×3×3 mesh in place of the four k-points changed the cross-section by 1% on average, and moved the edge and peaks by at most 0.1 eV, though a faint peak can come or go. No larger cell was tried, and no second code has repeated a spectrum.", "lab_check": "Six measured peaks of crystalline β-Ga₂O₃, In₂O₃ and Mg(OH)₂ were compared with our nearest ones. On the scale that we had fixed beforehand, from the highest peaks of ZnO and MgO, r²SCAN's with a whole hole were 1.0 eV off on average, or 30% of the peaks' spacing, which misses our bar of 15%. That matched different peaks of MgO, so after seeing the spectra we set the scale here on ZnO alone. On it the miss is 0.5 eV (15%) with a whole hole in either functional, which is no fresh test. Half a hole does as well on the oxides, but gives no separate first peak in the hydroxide. The heights weren't checked, and we found no measured spectrum of a film like these or of a defect.", "series": "O K edges: added H atoms in amorphous In–Zn oxide (In:Zn = 1:3)", "cell": {"name": "cell 4, site 100", "atoms_with_no_defect": "In18 Zn54 O81", "side_Å": 12.36, "film's_density_g/cm³": 6.03}, "charge": "+1", "hydrogen_is": "a hydroxyl", "atoms_within_4_Å_of_the_defect_or_described_below,_by_their_numbers_in_this_cell,_xyz_in_Å": "H 153: 0.00 0.00 0.00; O 96: 0.71 0.66 -0.06; O 132: -1.77 -0.90 0.90; O 147: 0.32 -1.55 -1.63; Zn 39: 2.04 -0.40 1.18; Zn 63: -0.84 0.20 2.27; Zn 27: 1.54 0.25 -1.88; In 11: -1.80 -1.09 -1.41; O 111: -1.65 1.16 -1.72; In 10: -0.54 2.57 -0.45; O 89: 0.82 -0.88 2.57; O 100: -0.99 2.13 1.66; O 127: 2.43 2.12 -1.55; O 113: 3.30 -1.61 0.30; O 117: 3.35 1.05 1.21; O 80: 0.63 0.39 -3.66; Zn 34: -2.04 -2.94 1.16; O 126: -1.78 -3.22 -0.80; Zn 68: 2.70 2.68 0.33; In 9: 0.33 -3.67 -1.11; O 121: 1.04 3.84 0.30", "O": "atom 96", "is": "a hydroxyl's O", "neighbours_(and_how_many_O_each_metal_has)": "Zn at 2.04 Å (5 O), Zn at 2.10 Å (4 O), In at 2.32 Å (6 O); H at 0.970 Å", "from_the_defect_Å": 0.97, "in_the_perfect_film": "Zn at 1.99 Å (5 O), Zn at 2.04 Å (4 O), Zn at 2.08 Å (4 O), In at 2.19 Å (6 O)", "moved_from_there_Å": 0.15, "initial-state_shift_in_r²SCAN_eV": 0.78, "of_which_the_change_from_the_perfect_film_eV": 1.31, "absorption_in_the_perfect_film": {"cross-section_in_Mb_at_every_0.5_eV_from_528_eV": {"r²SCAN, whole hole": "0.00 0.00 0.00 0.00 0.02 0.05 0.12 0.23 0.37 0.58 0.86 0.96 0.85 0.76 0.70 0.65 0.68 0.81 0.88 0.79 0.73 0.74 0.70 0.61 0.55 0.48 0.47 0.45 0.40 0.38 0.36 0.36 0.42 0.47 0.49 0.47 0.39 0.36 0.37 0.36 0.36", "r²SCAN, half a hole": "0.00 0.00 0.01 0.02 0.05 0.11 0.19 0.26 0.37 0.59 0.86 0.96 0.90 0.83 0.74 0.68 0.74 0.95 1.02 0.96 0.94 0.96 0.88 0.78 0.68 0.64 0.61 0.54 0.50 0.43 0.40 0.45 0.52 0.57 0.60 0.52 0.47 0.45 0.44 0.43 0.42", "LAK, whole hole": "0.00 0.00 0.00 0.00 0.02 0.06 0.13 0.24 0.39 0.62 0.88 0.92 0.79 0.72 0.67 0.62 0.67 0.79 0.83 0.74 0.69 0.69 0.66 0.59 0.53 0.47 0.46 0.44 0.38 0.37 0.35 0.36 0.42 0.46 0.47 0.45 0.38 0.35 0.36 0.35 0.35"}, "peaks_in_eV_(and_Mb)": {"r²SCAN, whole hole": "533.4 (0.96), 536.9 (0.88), 545.1 (0.49)", "r²SCAN, half a hole": "533.4 (0.96), 536.9 (1.03), 544.9 (0.60)", "LAK, whole hole": "533.3 (0.94), 536.9 (0.84), 545.1 (0.47)"}, "edge_eV": {"r²SCAN, whole hole": 531.58, "r²SCAN, half a hole": 531.4, "LAK, whole hole": 531.54}, "mean_energy_eV": {"r²SCAN, whole hole": 538.58, "r²SCAN, half a hole": 538.77, "LAK, whole hole": 538.55}}, "absorption_with_the_defect": {"cross-section_in_Mb_at_every_0.5_eV_from_528_eV": {"r²SCAN, whole hole": "0.00 0.00 0.00 0.00 0.00 0.00 0.00 0.00 0.02 0.06 0.14 0.26 0.47 0.79 1.07 1.27 1.39 1.26 1.00 0.86 0.86 0.86 0.81 0.73 0.73 0.71 0.57 0.47 0.46 0.42 0.41 0.41 0.39 0.38 0.34 0.32 0.36 0.43 0.45 0.45 0.44", "r²SCAN, half a hole": "0.00 0.00 0.00 0.00 0.00 0.00 0.00 0.02 0.04 0.09 0.16 0.23 0.34 0.53 0.74 0.89 0.99 1.05 1.04 1.09 1.21 1.19 1.04 0.97 1.01 0.94 0.76 0.68 0.61 0.56 0.54 0.53 0.51 0.44 0.39 0.40 0.46 0.49 0.51 0.50 0.48", "LAK, whole hole": "0.00 0.00 0.00 0.00 0.00 0.00 0.00 0.00 0.02 0.06 0.13 0.25 0.47 0.80 1.10 1.29 1.39 1.25 0.97 0.81 0.80 0.82 0.80 0.70 0.67 0.68 0.59 0.47 0.45 0.43 0.39 0.40 0.39 0.37 0.34 0.32 0.35 0.41 0.43 0.42 0.43"}, "peaks_in_eV_(and_Mb)": {"r²SCAN, whole hole": "536.0 (1.39)", "r²SCAN, half a hole": "538.1 (1.23), 540.1 (1.01)", "LAK, whole hole": "536.0 (1.39)"}, "edge_eV": {"r²SCAN, whole hole": 533.46, "r²SCAN, half a hole": 533.61, "LAK, whole hole": 533.5}, "mean_energy_eV": {"r²SCAN, whole hole": 539.25, "r²SCAN, half a hole": 539.83, "LAK, whole hole": 539.22}}, "change_from_the_perfect_film_eV": {"edge": {"r²SCAN, whole hole": 1.88, "r²SCAN, half a hole": 2.21, "LAK, whole hole": 1.95}, "mean energy": {"r²SCAN, whole hole": 0.67, "r²SCAN, half a hole": 1.06, "LAK, whole hole": 0.67}}, "run_times": ["r²SCAN ground state, with core levels and field gradients, in VASP, 2 runs (153 to 154 atoms): 417 to 420 s each on 16 vCPUs (AMD EPYC, Intel Xeon).", "r²SCAN single point with a core hole, and its absorption at that density, in VASP, 2 runs (153 to 154 atoms): 1,572 to 1,884 s each on 16 vCPUs (AMD EPYC, Intel Xeon).", "r²SCAN single point with half a core hole, and its absorption at that density, in VASP, 2 runs (153 to 154 atoms): 1,418 to 2,302 s each on 16 vCPUs (AMD EPYC).", "LAK single point with a core hole, and its absorption at that density, in VASP, 2 runs (153 to 154 atoms): 1,248 to 1,286 s each on 16 vCPUs (Intel Xeon).", "LAK ground state, with core levels and field gradients, in VASP, 2 runs (153 to 154 atoms): 448 to 696 s each on 16 vCPUs (AMD EPYC, Intel Xeon)."]}